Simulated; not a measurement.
{"material": "Ti₃Pd₅ on ZnTe(110)", "family": "metallic compounds on III–V and II–VI semiconductors", "design": {"semiconductor": "ZnTe", "face": "(110)", "contact": "Ti3Pd5"}, "name": "Ti₃Pd₅ on ZnTe(110)", "semiconductor": "ZnTe", "semiconductor_face": "(110)", "contact": "Ti3Pd5", "contact_structure": "relaxed from COD 1522190", "contact_space_group": "P4/mmm", "spin": "none, so any magnetic order is left out", "terminating_element": null, "segregated_element": null, "method": "Periodic cells of alternating semiconductor and contact, each with two interfaces and its own orientation of the contact, which takes the strain. The learned potential PET-MAD chose each cell's endings and arrangement. Our DFT code then relaxed all but the semiconductor's middle in r²SCAN (PAW, 480 eV). A barrier joins r²SCAN's Fermi level to the bulk's HSE06 band edges through the electrostatic potential in that middle, with spin–orbit coupling in the valence edge. It and the interface energy are means of the cell's two interfaces. The interface energy is against the bulk semiconductor and the strained contact, whose strain energy is the learned potential's, at the chemical potentials given, which are in the middle of any range that is left free, and against the pure element for any added atoms. That with no reservoir has each cell at the potentials that favour it least, of those that the two crystals allow. A relaxation has settled once its forces are under 0.12 eV/Å and the next step promises under 0.03 eV, or once they are under 0.35 eV/Å and two steps have gained under 0.03 eV.", "check_against_measurements": {"summary": "This method failed its comparison with measurements on such contacts. Against 47 published barriers of cleanly laid contacts on III–V crystals, nearly all pure metals and two on an antimony-covered face, it was 0.30 eV off (root mean square), and 0.19 eV too low on average. The difference between two contacts on one crystal was 0.22 eV off, which is worse than the 0.17 eV of predicting none, though the difference between two semiconductors under one metal did beat that. These compounds, the ordered alloys and interface energies are unchecked. So these values are this method's, and aren't known to be a real contact's.", "properties": {}}, "notes": ["every interface is clean and at 0 K; the search lets the outer 3 to 4 Å of each crystal mix, which for a reactive metal can take up most or all of the contact, as that may be only 11 Å thick", "the search is short and can miss the lowest arrangement, and the barriers have no image lowering or band bending", "the k-mesh is shifted to leave out the zone's centre, so states at a band's very edge aren't sampled; a negative barrier means that the Fermi level lies in the band, and its size is rough", "VASP supplied the band edges' small steps from the k-mesh to the true extrema, and the spin–orbit shift", "the comparison with measurements above has no II–VI crystal; in a separate one, electron barriers on ZnS, ZnTe and CdTe were nearly 0.4 eV too low"], "electron_barrier_eV": 0.95, "hole_barrier_eV": 1.01, "hse06_band_gap_eV": 1.96, "interface_energy_J_per_m2": 0.45, "interface_energy_with_no_reservoir_J_per_m2": 0.98, "values_are": "means over the cells", "cells_without_a_result": 0, "barrier_standard_error_eV": 0.1, "barrier_standard_error_is": "from the 0.14 eV by which such a contact's cells usually scatter", "chemical_potentials_against_the_elements_eV": {"Zn": -0.57, "Te": -0.57, "Ti": -0.86, "Pd": -0.51}, "cells": [{"contact_face": "(001)", "contact_strains_percent": [5.6, -6.7], "area_angstrom2": 105.8, "formula": "Pd61Te52Ti30Zn52", "electron_barrier_eV": 0.96, "hole_barrier_eV": 1.0, "interface_energy_J_per_m2": 0.52, "k_mesh": [4, 2, 1], "largest_force_eV_per_angstrom": 0.096, "relaxation_settled": true, "thickest_mixed_layer_angstrom": 0.0, "contact_atoms": 91, "contact_atoms_over_3.6_angstrom_from_the_semiconductors": 55, "structure_from_the_learned_potential": {"lattice_angstrom": [[0.0, 6.115, 0.0], [-17.295, 0.0, 0.0], [-1.762, -0.076, 40.972]], "species": ["Pd", "Pd", "Pd", "Pd", "Pd", "Pd", "Pd", "Pd", "Pd", "Pd", "Ti", "Ti", "Ti", "Ti", "Ti", "Ti", "Ti", "Ti", "Ti", "Ti", "Pd", "Pd", "Pd", "Pd", "Pd", "Pd", "Pd", "Pd", "Pd", "Pd", "Zn", "Zn", "Zn", "Zn", "Te", "Te", "Te", "Te", "Te", "Te", "Zn", "Te", "Te", "Zn", "Zn", "Zn", "Te", "Zn", "Zn", "Zn", "Te", "Zn", "Te", "Te", "Te", "Te", "Te", "Te", "Zn", "Zn", "Zn", "Zn", "Te", "Te", "Te", "Te", "Zn", "Zn", "Zn", "Zn", "Te", "Te", "Te", "Te", "Zn", "Zn", "Zn", "Zn", "Te", "Te", "Te", "Te", "Zn", "Zn", "Zn", "Zn", "Te", "Te", "Te", "Te", "Zn", "Zn", "Zn", "Zn", "Te", "Te", "Te", "Te", "Zn", "Zn", "Zn", "Zn", "Zn", "Zn", "Te", "Zn", "Te", "Te", "Te", "Zn", "Te", "Te", "Zn", "Zn", "Te", "Zn", "Zn", "Te", "Zn", "Zn", "Zn", "Te", "Te", "Te", "Zn", "Te", "Te", "Te", "Te", "Te", "Zn", "Zn", "Zn", "Pd", "Zn", "Pd", "Pd", "Pd", "Pd", "Pd", "Pd", "Pd", "Pd", "Pd", "Pd", "Ti", "Ti", "Ti", "Ti", "Ti", "Ti", "Ti", "Ti", "Ti", "Ti", "Pd", "Pd", "Pd", "Pd", "Pd", "Pd", "Pd", "Pd", "Pd", "Pd", "Pd", "Pd", "Pd", "Pd", "Pd", "Pd", "Pd", "Pd", "Pd", "Pd", "Ti", "Ti", "Ti", "Ti", "Ti", "Ti", "Ti", "Ti", "Ti", "Ti", "Pd", "Pd", "Pd", "Pd", "Pd", "Pd", "Pd", "Pd", "Pd", "Pd"], "cartesian_positions_angstrom": [[-2.846, 0.391, -16.534], [-2.828, 3.421, -16.529], [-6.336, 0.412, -16.465], [-6.354, 3.403, -16.46], [-9.738, 0.409, -16.364], [-16.633, 0.377, -16.363], [-9.729, 3.412, -16.361], [-16.646, 3.443, -16.354], [-13.316, 0.37, -16.327], [-13.314, 3.456, -16.326], [-4.572, 4.943, -15.275], [-1.158, 4.963, -15.219], [-1.161, 1.897, -15.229], [-7.998, 4.971, -15.152], [-4.568, 1.911, -15.232], [-11.484, 4.96, -15.103], [-11.496, 1.919, -15.092], [-7.996, 1.903, -15.037], [-14.995, 1.923, -15.003], [-15.003, 4.961, -14.92], [-2.946, 0.336, -13.771], [-6.115, 0.322, -13.736], [-2.855, 3.459, -13.75], [-6.232, 3.48, -13.707], [-16.908, 0.382, -13.638], [-9.786, 0.303, -13.613], [-13.194, 0.376, -13.594], [-13.164, 3.415, -13.586], [-17.01, 3.393, -13.608], [-9.688, 3.517, -13.597], [-4.52, 4.96, -12.342], [-7.93, 5.064, -12.303], [-1.248, 5.026, -12.256], [-11.561, 4.987, -12.234], [-15.086, 1.889, -12.156], [-11.302, 1.906, -12.005], [-1.647, 1.833, -11.95], [-7.365, 1.813, -11.911], [-12.938, 4.739, -9.796], [-0.023, 4.695, -9.779], [-15.112, 3.212, -9.747], [-4.341, 4.464, -9.725], [-8.651, 4.639, -9.702], [-6.56, 3.038, -9.595], [-10.844, 3.171, -9.553], [-2.09, 3.088, -9.539], [-15.13, 1.586, -7.631], [-4.331, 6.062, -7.586], [-17.268, 0.022, -7.551], [-12.984, 0.03, -7.546], [-10.809, 1.52, -7.546], [-8.646, 6.132, -7.529], [-2.17, 1.468, -7.525], [-6.475, 1.475, -7.53], [-12.971, 4.586, -5.405], [-8.647, 4.586, -5.405], [-4.324, 4.586, -5.405], [0.0, 4.586, -5.405], [-10.809, 3.057, -5.405], [-6.486, 3.057, -5.405], [-2.162, 3.057, -5.405], [-15.133, 3.057, -5.405], [-10.809, 1.529, -3.243], [-6.486, 1.529, -3.243], [-2.162, 1.529, -3.243], [-15.133, 1.529, -3.243], [-8.647, 0.0, -3.243], [-4.324, 0.0, -3.243], [0.0, 0.0, -3.243], [-12.971, 0.0, -3.243], [-8.647, 4.586, -1.081], [-4.324, 4.586, -1.081], [0.0, 4.586, -1.081], [-12.971, 4.586, -1.081], [-6.486, 3.057, -1.081], [-2.162, 3.057, -1.081], [-15.133, 3.057, -1.081], [-10.809, 3.057, -1.081], [-6.486, 1.529, 1.081], [-2.162, 1.529, 1.081], [-15.133, 1.529, 1.081], [-10.809, 1.529, 1.081], [-4.324, 0.0, 1.081], [0.0, 0.0, 1.081], [-12.971, 0.0, 1.081], [-8.647, 0.0, 1.081], [-4.324, 4.586, 3.243], [0.0, 4.586, 3.243], [-12.971, 4.586, 3.243], [-8.647, 4.586, 3.243], [-2.162, 3.057, 3.243], [-15.133, 3.057, 3.243], [-10.809, 3.057, 3.243], [-6.486, 3.057, 3.243], [-2.162, 1.529, 5.405], [-15.133, 1.529, 5.405], [-10.809, 1.529, 5.405], [-6.486, 1.529, 5.405], [0.0, 0.0, 5.405], [-12.971, 0.0, 5.405], [-8.647, 0.0, 5.405], [-4.324, 0.0, 5.405], [-15.134, 3.08, 7.516], [-10.781, 3.076, 7.528], [-12.959, 4.57, 7.559], [-2.187, 3.065, 7.549], [-0.015, 4.576, 7.559], [-8.62, 4.598, 7.595], [-4.337, 4.6, 7.6], [-6.474, 3.037, 7.591], [-15.129, 1.48, 9.614], [-10.806, 1.495, 9.652], [-0.016, 0.016, 9.686], [-12.969, 6.106, 9.701], [-2.177, 1.512, 9.705], [-8.61, 0.037, 9.747], [-4.329, 6.109, 9.782], [-6.462, 1.575, 9.831], [-10.809, 3.15, 11.639], [-15.094, 3.084, 11.635], [-2.195, 3.105, 11.76], [-17.292, 4.572, 11.826], [-12.982, 4.611, 11.907], [-8.653, 4.644, 11.938], [-6.444, 3.16, 11.98], [-4.272, 4.696, 12.042], [-15.797, 1.746, 13.872], [-10.528, 1.77, 13.981], [-2.576, 1.832, 14.245], [-6.512, 1.827, 14.382], [-9.702, 4.939, 14.429], [-16.801, 4.96, 14.438], [-2.894, 4.939, 14.52], [-13.203, 1.901, 14.507], [-13.233, 4.829, 14.621], [-4.539, 3.352, 15.833], [-4.594, 0.324, 15.837], [-15.208, 3.408, 15.881], [-1.065, 3.44, 15.916], [-8.275, 3.358, 15.928], [-15.086, 0.182, 15.908], [-1.101, 0.246, 15.938], [-11.312, 3.428, 15.927], [-11.406, 0.178, 15.941], [-8.247, 0.309, 15.947], [-13.25, 1.839, 17.086], [-6.379, 4.89, 17.214], [-6.374, 1.853, 17.283], [-2.865, 1.845, 17.334], [-2.868, 4.894, 17.363], [-16.712, 1.83, 17.421], [-13.264, 4.872, 17.37], [-16.702, 4.891, 17.476], [-9.823, 1.828, 17.495], [-9.813, 4.891, 17.51], [-4.651, 0.308, 18.568], [-4.649, 3.373, 18.566], [-14.893, 3.3, 18.626], [-14.882, 0.365, 18.634], [-11.671, 0.356, 18.674], [-11.655, 3.31, 18.672], [-8.039, 3.362, 18.687], [-1.152, 3.343, 18.692], [-8.024, 0.309, 18.691], [-1.155, 0.328, 18.7], [-16.626, 4.892, 20.222], [-13.306, 4.886, 20.32], [-9.88, 4.896, 20.222], [-6.296, 4.89, 20.218], [-2.926, 4.894, 20.2], [-16.651, 1.835, 20.234], [-13.3, 1.84, 20.383], [-9.844, 1.831, 20.218], [-6.292, 1.841, 20.221], [-2.947, 1.838, 20.199], [-14.999, 3.362, 21.697], [-11.558, 3.358, 21.66], [-8.089, 3.36, 21.559], [-4.598, 3.363, 21.594], [-1.14, 3.361, 21.547], [-14.997, 0.302, 21.696], [-11.564, 0.307, 21.656], [-8.081, 0.304, 21.56], [-4.604, 0.303, 21.593], [-1.137, 0.304, 21.547], [-16.759, 4.888, 22.971], [-13.271, 4.89, 23.074], [-9.819, 4.895, 22.962], [-6.384, 4.882, 22.936], [-2.806, 4.893, 22.947], [-16.747, 1.837, 22.98], [-13.303, 1.835, 23.101], [-9.828, 1.826, 22.949], [-6.369, 1.84, 22.932], [-2.793, 1.829, 22.947]]}, "structure_relaxed_in_r2scan": {"lattice_angstrom": [[0.0, 6.115, 0.0], [-17.295, 0.0, 0.0], [-1.755, -0.064, 40.979]], "species": ["Pd", "Pd", "Pd", "Pd", "Pd", "Pd", "Pd", "Pd", "Pd", "Pd", "Ti", "Ti", "Ti", "Ti", "Ti", "Ti", "Ti", "Ti", "Ti", "Ti", "Pd", "Pd", "Pd", "Pd", "Pd", "Pd", "Pd", "Pd", "Pd", "Pd", "Zn", "Zn", "Zn", "Zn", "Te", "Te", "Te", "Te", "Te", "Te", "Zn", "Te", "Te", "Zn", "Zn", "Zn", "Te", "Zn", "Zn", "Zn", "Te", "Zn", "Te", "Te", "Te", "Te", "Te", "Te", "Zn", "Zn", "Zn", "Zn", "Te", "Te", "Te", "Te", "Zn", "Zn", "Zn", "Zn", "Te", "Te", "Te", "Te", "Zn", "Zn", "Zn", "Zn", "Te", "Te", "Te", "Te", "Zn", "Zn", "Zn", "Zn", "Te", "Te", "Te", "Te", "Zn", "Zn", "Zn", "Zn", "Te", "Te", "Te", "Te", "Zn", "Zn", "Zn", "Zn", "Zn", "Zn", "Te", "Zn", "Te", "Te", "Te", "Zn", "Te", "Te", "Zn", "Zn", "Te", "Zn", "Zn", "Te", "Zn", "Zn", "Zn", "Te", "Te", "Te", "Zn", "Te", "Te", "Te", "Te", "Te", "Zn", "Zn", "Zn", "Pd", "Zn", "Pd", "Pd", "Pd", "Pd", "Pd", "Pd", "Pd", "Pd", "Pd", "Pd", "Ti", "Ti", "Ti", "Ti", "Ti", "Ti", "Ti", "Ti", "Ti", "Ti", "Pd", "Pd", "Pd", "Pd", "Pd", "Pd", "Pd", "Pd", "Pd", "Pd", "Pd", "Pd", "Pd", "Pd", "Pd", "Pd", "Pd", "Pd", "Pd", "Pd", "Ti", "Ti", "Ti", "Ti", "Ti", "Ti", "Ti", "Ti", "Ti", "Ti", "Pd", "Pd", "Pd", "Pd", "Pd", "Pd", "Pd", "Pd", "Pd", "Pd"], "cartesian_positions_angstrom": [[-2.883, 0.389, -16.509], [-2.876, 3.4, -16.509], [-6.312, 0.397, -16.426], [-6.322, 3.394, -16.43], [-9.754, 0.384, -16.39], [-16.643, 0.354, -16.384], [-9.752, 3.408, -16.383], [-16.647, 3.437, -16.374], [-13.316, 0.355, -16.334], [-13.316, 3.438, -16.337], [-4.583, 4.937, -15.208], [-1.167, 4.951, -15.253], [-1.158, 1.89, -15.266], [-8.014, 4.959, -15.158], [-4.58, 1.898, -15.155], [-11.479, 4.946, -15.097], [-11.512, 1.9, -15.128], [-8.03, 1.897, -15.115], [-15.006, 1.904, -15.027], [-15.004, 4.947, -14.889], [-2.85, 0.309, -13.754], [-6.258, 0.294, -13.693], [-2.782, 3.462, -13.747], [-6.329, 3.477, -13.69], [-16.951, 0.409, -13.656], [-9.767, 0.284, -13.643], [-13.2, 0.375, -13.604], [-13.158, 3.4, -13.612], [-17.012, 3.357, -13.635], [-9.7, 3.502, -13.623], [-4.519, 4.952, -12.367], [-8.021, 5.029, -12.268], [-1.205, 4.996, -12.247], [-11.526, 4.972, -12.26], [-15.105, 1.903, -12.171], [-11.285, 1.888, -12.004], [-1.691, 1.846, -11.906], [-7.336, 1.841, -11.83], [-12.916, 4.732, -9.826], [-0.018, 4.697, -9.788], [-15.099, 3.202, -9.776], [-4.341, 4.521, -9.724], [-8.618, 4.63, -9.67], [-6.512, 3.043, -9.574], [-10.82, 3.154, -9.585], [-2.112, 3.125, -9.528], [-15.118, 1.593, -7.632], [-4.327, 6.077, -7.583], [-17.263, 0.032, -7.569], [-12.973, 0.021, -7.579], [-10.805, 1.528, -7.542], [-8.643, 6.142, -7.534], [-2.167, 1.483, -7.519], [-6.467, 1.48, -7.5], [-12.971, 4.586, -5.405], [-8.647, 4.586, -5.405], [-4.324, 4.586, -5.405], [0.0, 4.586, -5.405], [-10.809, 3.057, -5.405], [-6.486, 3.057, -5.405], [-2.162, 3.057, -5.405], [-15.133, 3.057, -5.405], [-10.809, 1.529, -3.243], [-6.486, 1.529, -3.243], [-2.162, 1.529, -3.243], [-15.133, 1.529, -3.243], [-8.647, 0.0, -3.243], [-4.324, 0.0, -3.243], [0.0, 0.0, -3.243], [-12.971, 0.0, -3.243], [-8.647, 4.586, -1.081], [-4.324, 4.586, -1.081], [0.0, 4.586, -1.081], [-12.971, 4.586, -1.081], [-6.486, 3.057, -1.081], [-2.162, 3.057, -1.081], [-15.133, 3.057, -1.081], [-10.809, 3.057, -1.081], [-6.486, 1.529, 1.081], [-2.162, 1.529, 1.081], [-15.133, 1.529, 1.081], [-10.809, 1.529, 1.081], [-4.324, 0.0, 1.081], [0.0, 0.0, 1.081], [-12.971, 0.0, 1.081], [-8.647, 0.0, 1.081], [-4.324, 4.586, 3.243], [0.0, 4.586, 3.243], [-12.971, 4.586, 3.243], [-8.647, 4.586, 3.243], [-2.162, 3.057, 3.243], [-15.133, 3.057, 3.243], [-10.809, 3.057, 3.243], [-6.486, 3.057, 3.243], [-2.162, 1.529, 5.405], [-15.133, 1.529, 5.405], [-10.809, 1.529, 5.405], [-6.486, 1.529, 5.405], [0.0, 0.0, 5.405], [-12.971, 0.0, 5.405], [-8.647, 0.0, 5.405], [-4.324, 0.0, 5.405], [-15.133, 3.085, 7.524], [-10.779, 3.081, 7.538], [-12.957, 4.579, 7.55], [-2.187, 3.072, 7.558], [-0.013, 4.584, 7.555], [-8.618, 4.607, 7.597], [-4.336, 4.612, 7.602], [-6.472, 3.043, 7.598], [-15.126, 1.486, 9.614], [-10.802, 1.502, 9.658], [-0.014, 0.029, 9.695], [-12.967, 6.112, 9.701], [-2.17, 1.531, 9.712], [-8.606, 0.049, 9.766], [-4.319, 6.115, 9.812], [-6.455, 1.586, 9.831], [-10.79, 3.159, 11.658], [-15.124, 3.093, 11.648], [-2.18, 3.106, 11.799], [-17.28, 4.6, 11.824], [-12.987, 4.589, 11.865], [-8.654, 4.667, 11.956], [-6.443, 3.163, 11.998], [-4.264, 4.701, 12.06], [-15.838, 1.764, 13.895], [-10.514, 1.78, 14.0], [-2.596, 1.823, 14.231], [-6.514, 1.848, 14.386], [-9.717, 4.926, 14.449], [-16.809, 4.943, 14.446], [-2.882, 4.929, 14.526], [-13.207, 1.852, 14.523], [-13.216, 4.865, 14.558], [-4.532, 3.335, 15.853], [-4.59, 0.324, 15.852], [-15.143, 3.422, 15.883], [-1.09, 3.432, 15.917], [-8.302, 3.302, 15.936], [-15.054, 0.17, 15.895], [-1.104, 0.239, 15.932], [-11.357, 3.444, 15.924], [-11.428, 0.165, 15.936], [-8.272, 0.356, 15.946], [-13.256, 1.827, 17.13], [-6.366, 4.884, 17.202], [-6.37, 1.844, 17.288], [-2.878, 1.838, 17.347], [-2.86, 4.889, 17.361], [-16.716, 1.83, 17.414], [-13.269, 4.87, 17.355], [-16.706, 4.888, 17.447], [-9.83, 1.826, 17.501], [-9.834, 4.887, 17.512], [-4.646, 0.299, 18.576], [-4.646, 3.368, 18.576], [-14.92, 3.311, 18.626], [-14.914, 0.344, 18.629], [-11.642, 0.34, 18.673], [-11.633, 3.316, 18.669], [-8.044, 3.363, 18.673], [-1.154, 3.337, 18.674], [-8.037, 0.3, 18.677], [-1.157, 0.324, 18.68], [-16.666, 4.888, 20.212], [-13.29, 4.884, 20.312], [-9.861, 4.89, 20.217], [-6.308, 4.886, 20.22], [-2.916, 4.888, 20.202], [-16.677, 1.83, 20.231], [-13.288, 1.834, 20.361], [-9.835, 1.829, 20.218], [-6.309, 1.836, 20.216], [-2.93, 1.834, 20.204], [-15.0, 3.356, 21.673], [-11.556, 3.355, 21.658], [-8.084, 3.358, 21.557], [-4.611, 3.357, 21.588], [-1.144, 3.358, 21.566], [-14.999, 0.306, 21.674], [-11.559, 0.308, 21.656], [-8.081, 0.306, 21.555], [-4.612, 0.308, 21.586], [-1.143, 0.306, 21.567], [-16.741, 4.887, 22.958], [-13.285, 4.888, 23.068], [-9.792, 4.891, 22.97], [-6.383, 4.888, 22.946], [-2.842, 4.889, 22.959], [-16.739, 1.835, 22.975], [-13.301, 1.834, 23.089], [-9.798, 1.829, 22.964], [-6.381, 1.834, 22.931], [-2.823, 1.83, 22.957]]}}, {"contact_face": "(001)", "contact_strains_percent": [-1.0, -6.7], "area_angstrom2": 79.3, "formula": "Pd52Te39Ti24Zn39", "electron_barrier_eV": 0.94, "hole_barrier_eV": 1.01, "interface_energy_J_per_m2": 0.38, "k_mesh": [4, 2, 1], "largest_force_eV_per_angstrom": 0.057, "relaxation_settled": true, "thickest_mixed_layer_angstrom": 0.0, "contact_atoms": 76, "contact_atoms_over_3.6_angstrom_from_the_semiconductors": 48, "structure_from_the_learned_potential": {"lattice_angstrom": [[0.0, 6.115, 0.0], [-12.971, 0.0, 0.0], [-5.368, -0.038, 41.729]], "species": ["Pd", "Pd", "Pd", "Pd", "Pd", "Pd", "Pd", "Pd", "Ti", "Ti", "Ti", "Ti", "Ti", "Ti", "Ti", "Ti", "Pd", "Pd", "Pd", "Pd", "Pd", "Pd", "Pd", "Pd", "Zn", "Pd", "Zn", "Zn", "Pd", "Te", "Te", "Te", "Zn", "Te", "Te", "Te", "Zn", "Zn", "Te", "Zn", "Zn", "Zn", "Te", "Te", "Te", "Zn", "Te", "Te", "Zn", "Zn", "Te", "Te", "Te", "Zn", "Zn", "Zn", "Te", "Te", "Te", "Zn", "Zn", "Zn", "Te", "Te", "Te", "Zn", "Zn", "Zn", "Te", "Te", "Te", "Zn", "Zn", "Zn", "Te", "Te", "Te", "Zn", "Zn", "Zn", "Te", "Te", "Te", "Zn", "Zn", "Zn", "Te", "Te", "Zn", "Zn", "Zn", "Te", "Zn", "Zn", "Te", "Te", "Te", "Zn", "Te", "Te", "Te", "Pd", "Zn", "Zn", "Pd", "Zn", "Pd", "Pd", "Pd", "Pd", "Pd", "Pd", "Pd", "Pd", "Ti", "Ti", "Ti", "Ti", "Ti", "Ti", "Ti", "Ti", "Pd", "Pd", "Pd", "Pd", "Pd", "Pd", "Pd", "Pd", "Pd", "Pd", "Pd", "Pd", "Pd", "Pd", "Pd", "Pd", "Ti", "Ti", "Ti", "Ti", "Ti", "Ti", "Ti", "Ti", "Pd", "Pd", "Pd", "Pd", "Pd", "Pd", "Pd", "Pd"], "cartesian_positions_angstrom": [[-5.787, 3.255, -18.838], [-2.832, 3.254, -18.834], [-5.789, 0.243, -18.83], [-2.831, 0.246, -18.825], [-12.284, 3.33, -18.815], [-9.315, 3.335, -18.814], [-12.284, 0.171, -18.81], [-9.314, 0.167, -18.808], [-1.074, 1.742, -17.671], [-7.542, 4.806, -17.677], [-1.077, 4.807, -17.674], [-7.546, 1.741, -17.669], [-4.311, 4.808, -17.37], [-10.796, 1.747, -17.413], [-4.31, 1.736, -17.166], [-10.797, 4.812, -17.14], [-6.075, 3.3, -16.05], [-2.548, 3.302, -16.049], [-12.606, 3.172, -16.023], [-8.988, 3.174, -16.023], [-6.074, 0.172, -16.002], [-2.55, 0.165, -15.997], [-12.618, 0.302, -15.993], [-8.977, 0.299, -15.993], [-10.797, 1.824, -14.63], [-10.802, 4.783, -14.528], [-1.263, 1.792, -14.444], [-7.363, 1.792, -14.442], [-4.306, 1.77, -14.415], [-4.316, 4.726, -14.334], [-0.428, 4.78, -13.974], [-8.208, 4.777, -13.966], [-4.322, 0.054, -11.97], [-2.172, 1.589, -11.924], [-10.81, 1.543, -11.928], [-6.477, 1.582, -11.918], [-12.96, 0.054, -11.681], [-8.66, 0.052, -11.679], [-4.325, 4.632, -9.802], [-10.809, 3.053, -9.728], [-2.188, 3.098, -9.714], [-6.46, 3.096, -9.714], [-12.972, 4.556, -9.656], [-8.648, 4.556, -9.655], [-2.174, 1.536, -7.587], [-4.323, 6.104, -7.57], [-6.474, 1.534, -7.586], [-10.811, 1.524, -7.575], [-8.64, 6.13, -7.524], [-0.008, 6.131, -7.523], [0.0, 4.586, -5.405], [-8.647, 4.586, -5.405], [-4.324, 4.586, -5.405], [-10.809, 3.057, -5.405], [-6.486, 3.057, -5.405], [-2.162, 3.057, -5.405], [-10.809, 1.529, -3.243], [-6.486, 1.529, -3.243], [-2.162, 1.529, -3.243], [-8.647, 0.0, -3.243], [-4.324, 0.0, -3.243], [0.0, 0.0, -3.243], [-8.647, 4.586, -1.081], [-4.324, 4.586, -1.081], [0.0, 4.586, -1.081], [-6.486, 3.057, -1.081], [-2.162, 3.057, -1.081], [-10.809, 3.057, -1.081], [-6.486, 1.529, 1.081], [-2.162, 1.529, 1.081], [-10.809, 1.529, 1.081], [-4.324, 0.0, 1.081], [0.0, 0.0, 1.081], [-8.647, 0.0, 1.081], [-4.324, 4.586, 3.243], [0.0, 4.586, 3.243], [-8.647, 4.586, 3.243], [-2.162, 3.057, 3.243], [-10.809, 3.057, 3.243], [-6.486, 3.057, 3.243], [-2.162, 1.529, 5.405], [-10.809, 1.529, 5.405], [-6.486, 1.529, 5.405], [0.0, 0.0, 5.405], [-8.647, 0.0, 5.405], [-4.324, 0.0, 5.405], [-4.32, 4.528, 7.507], [-8.647, 4.534, 7.513], [-2.122, 3.079, 7.538], [-10.84, 3.078, 7.541], [-6.483, 3.03, 7.57], [-12.967, 4.626, 7.63], [-4.325, 0.032, 9.524], [-8.636, 0.045, 9.529], [-2.141, 1.557, 9.74], [-6.476, 1.517, 9.766], [-10.82, 1.575, 9.764], [-12.962, 0.029, 9.819], [-3.848, 4.757, 11.803], [-9.044, 4.759, 11.816], [-12.932, 4.67, 12.155], [-12.909, 1.749, 12.239], [-2.997, 1.761, 12.271], [-9.882, 1.754, 12.279], [-6.444, 4.757, 12.371], [-6.44, 1.795, 12.47], [-4.616, 0.273, 13.827], [-1.708, 0.138, 13.823], [-8.261, 0.276, 13.833], [-11.165, 0.124, 13.824], [-4.626, 3.144, 13.85], [-8.251, 3.142, 13.857], [-11.157, 3.273, 13.883], [-1.714, 3.265, 13.881], [-6.435, 4.779, 14.977], [-12.92, 1.701, 14.992], [-12.925, 4.771, 15.2], [-6.437, 1.715, 15.249], [-3.182, 4.771, 15.499], [-9.688, 4.772, 15.508], [-3.182, 1.706, 15.498], [-9.692, 1.706, 15.502], [-4.948, 0.135, 16.642], [-7.924, 0.134, 16.648], [-4.947, 3.296, 16.646], [-7.926, 3.296, 16.653], [-1.43, 0.207, 16.657], [-11.448, 0.205, 16.656], [-11.449, 3.222, 16.669], [-1.428, 3.216, 16.67], [-3.223, 1.714, 18.308], [-12.921, 1.709, 18.481], [-9.653, 1.713, 18.289], [-6.432, 1.714, 18.419], [-3.17, 4.774, 18.291], [-12.925, 4.773, 18.456], [-9.706, 4.775, 18.303], [-6.43, 4.773, 18.474], [-1.576, 0.183, 19.784], [-11.3, 0.185, 19.786], [-8.053, 0.183, 19.77], [-4.814, 0.182, 19.778], [-1.575, 3.237, 19.782], [-11.3, 3.235, 19.784], [-8.054, 3.238, 19.769], [-4.814, 3.241, 19.777], [-3.194, 1.712, 21.14], [-12.959, 1.711, 21.275], [-9.674, 1.709, 21.082], [-6.404, 1.711, 21.25], [-3.2, 4.77, 21.084], [-12.903, 4.77, 21.26], [-9.67, 4.77, 21.108], [-6.458, 4.77, 21.267]]}, "structure_relaxed_in_r2scan": {"lattice_angstrom": [[0.0, 6.115, 0.0], [-12.971, 0.0, 0.0], [-5.373, -0.031, 41.757]], "species": ["Pd", "Pd", "Pd", "Pd", "Pd", "Pd", "Pd", "Pd", "Ti", "Ti", "Ti", "Ti", "Ti", "Ti", "Ti", "Ti", "Pd", "Pd", "Pd", "Pd", "Pd", "Pd", "Pd", "Pd", "Zn", "Pd", "Zn", "Zn", "Pd", "Te", "Te", "Te", "Zn", "Te", "Te", "Te", "Zn", "Zn", "Te", "Zn", "Zn", "Zn", "Te", "Te", "Te", "Zn", "Te", "Te", "Zn", "Zn", "Te", "Te", "Te", "Zn", "Zn", "Zn", "Te", "Te", "Te", "Zn", "Zn", "Zn", "Te", "Te", "Te", "Zn", "Zn", "Zn", "Te", "Te", "Te", "Zn", "Zn", "Zn", "Te", "Te", "Te", "Zn", "Zn", "Zn", "Te", "Te", "Te", "Zn", "Zn", "Zn", "Te", "Te", "Zn", "Zn", "Zn", "Te", "Zn", "Zn", "Te", "Te", "Te", "Zn", "Te", "Te", "Te", "Pd", "Zn", "Zn", "Pd", "Zn", "Pd", "Pd", "Pd", "Pd", "Pd", "Pd", "Pd", "Pd", "Ti", "Ti", "Ti", "Ti", "Ti", "Ti", "Ti", "Ti", "Pd", "Pd", "Pd", "Pd", "Pd", "Pd", "Pd", "Pd", "Pd", "Pd", "Pd", "Pd", "Pd", "Pd", "Pd", "Pd", "Ti", "Ti", "Ti", "Ti", "Ti", "Ti", "Ti", "Ti", "Pd", "Pd", "Pd", "Pd", "Pd", "Pd", "Pd", "Pd"], "cartesian_positions_angstrom": [[-5.833, 3.254, -18.857], [-2.793, 3.249, -18.856], [-5.835, 0.234, -18.847], [-2.791, 0.239, -18.844], [-12.282, 3.32, -18.813], [-9.302, 3.324, -18.81], [-12.284, 0.173, -18.805], [-9.3, 0.17, -18.803], [-1.055, 1.74, -17.67], [-7.556, 4.799, -17.677], [-1.063, 4.799, -17.679], [-7.564, 1.74, -17.671], [-4.31, 4.804, -17.464], [-10.793, 1.746, -17.392], [-4.312, 1.734, -17.228], [-10.795, 4.808, -17.15], [-6.061, 3.332, -16.077], [-2.558, 3.332, -16.078], [-12.578, 3.151, -16.004], [-9.012, 3.151, -16.002], [-6.078, 0.144, -16.047], [-2.542, 0.142, -16.048], [-12.59, 0.32, -15.994], [-8.999, 0.32, -15.992], [-10.797, 1.817, -14.566], [-10.797, 4.778, -14.545], [-1.282, 1.788, -14.466], [-7.339, 1.789, -14.464], [-4.307, 1.748, -14.561], [-4.312, 4.798, -14.366], [-0.454, 4.808, -14.0], [-8.17, 4.807, -13.996], [-4.32, 0.05, -11.96], [-2.153, 1.585, -11.903], [-10.806, 1.53, -11.871], [-6.489, 1.581, -11.898], [-12.967, 0.05, -11.706], [-8.647, 0.048, -11.705], [-4.321, 4.627, -9.78], [-10.807, 3.056, -9.716], [-2.179, 3.095, -9.723], [-6.463, 3.095, -9.722], [-12.967, 4.559, -9.658], [-8.647, 4.558, -9.656], [-2.174, 1.538, -7.574], [-4.322, 6.11, -7.574], [-6.47, 1.537, -7.574], [-10.808, 1.524, -7.558], [-8.638, 6.134, -7.54], [-0.007, 6.134, -7.54], [0.0, 4.586, -5.405], [-8.647, 4.586, -5.405], [-4.324, 4.586, -5.405], [-10.809, 3.057, -5.405], [-6.486, 3.057, -5.405], [-2.162, 3.057, -5.405], [-10.809, 1.529, -3.243], [-6.486, 1.529, -3.243], [-2.162, 1.529, -3.243], [-8.647, 0.0, -3.243], [-4.324, 0.0, -3.243], [0.0, 0.0, -3.243], [-8.647, 4.586, -1.081], [-4.324, 4.586, -1.081], [0.0, 4.586, -1.081], [-6.486, 3.057, -1.081], [-2.162, 3.057, -1.081], [-10.809, 3.057, -1.081], [-6.486, 1.529, 1.081], [-2.162, 1.529, 1.081], [-10.809, 1.529, 1.081], [-4.324, 0.0, 1.081], [0.0, 0.0, 1.081], [-8.647, 0.0, 1.081], [-4.324, 4.586, 3.243], [0.0, 4.586, 3.243], [-8.647, 4.586, 3.243], [-2.162, 3.057, 3.243], [-10.809, 3.057, 3.243], [-6.486, 3.057, 3.243], [-2.162, 1.529, 5.405], [-10.809, 1.529, 5.405], [-6.486, 1.529, 5.405], [0.0, 0.0, 5.405], [-8.647, 0.0, 5.405], [-4.324, 0.0, 5.405], [-4.318, 4.538, 7.506], [-8.645, 4.541, 7.51], [-2.128, 3.082, 7.555], [-10.832, 3.08, 7.556], [-6.482, 3.045, 7.568], [-12.965, 4.625, 7.613], [-4.315, 0.031, 9.551], [-8.64, 0.04, 9.551], [-2.158, 1.562, 9.728], [-6.474, 1.513, 9.714], [-10.796, 1.574, 9.741], [-12.96, 0.036, 9.805], [-3.818, 4.783, 11.831], [-9.071, 4.782, 11.837], [-12.929, 4.77, 12.207], [-12.916, 1.713, 12.4], [-2.964, 1.762, 12.305], [-9.921, 1.758, 12.308], [-6.443, 4.747, 12.383], [-6.444, 1.793, 12.406], [-4.641, 0.291, 13.827], [-1.714, 0.116, 13.892], [-8.241, 0.291, 13.83], [-11.164, 0.11, 13.895], [-4.652, 3.123, 13.837], [-8.231, 3.122, 13.84], [-11.18, 3.306, 13.924], [-1.696, 3.302, 13.921], [-6.44, 4.778, 14.983], [-12.924, 1.704, 15.077], [-12.926, 4.773, 15.319], [-6.442, 1.718, 15.226], [-3.199, 4.769, 15.512], [-9.679, 4.769, 15.518], [-3.21, 1.711, 15.507], [-9.67, 1.71, 15.511], [-4.952, 0.142, 16.637], [-7.931, 0.14, 16.642], [-4.954, 3.292, 16.645], [-7.929, 3.293, 16.649], [-1.478, 0.209, 16.689], [-11.396, 0.205, 16.69], [-11.398, 3.221, 16.702], [-1.476, 3.217, 16.701], [-3.253, 1.715, 18.31], [-12.915, 1.71, 18.486], [-9.628, 1.714, 18.31], [-6.444, 1.712, 18.452], [-3.207, 4.773, 18.3], [-12.921, 4.776, 18.45], [-9.673, 4.772, 18.33], [-6.442, 4.776, 18.499], [-1.579, 0.182, 19.772], [-11.303, 0.182, 19.798], [-8.056, 0.182, 19.819], [-4.818, 0.18, 19.801], [-1.579, 3.246, 19.77], [-11.303, 3.245, 19.797], [-8.056, 3.246, 19.82], [-4.818, 3.25, 19.801], [-3.186, 1.712, 21.141], [-12.975, 1.714, 21.285], [-9.691, 1.71, 21.11], [-6.392, 1.715, 21.285], [-3.188, 4.775, 21.095], [-12.932, 4.772, 21.263], [-9.684, 4.775, 21.144], [-6.436, 4.772, 21.296]]}}], "notes_on_the_results": {"notes": ["the search could add or remove atoms at the chemical potentials given, as if from a reservoir, and the interface energy includes what that gained; had the two crystals been their only source, with pure elements left over, the same cells would give 0.98 J/m², or less if those elements reacted in turn", "the calculated gap is 0.2 to 0.4 eV narrower than the measured one"]}, "run_times": ["structure search with the learned potential PET-MAD, 2 runs (154 to 195 atoms): 1,025 to 1,389 s each on 16 vCPUs (AMD EPYC).", "r²SCAN relaxation in our DFT code (195 atoms): 172 s on 60 vCPUs (AMD EPYC).", "r²SCAN single point in our DFT code (195 atoms): 1,002 s on 60 vCPUs (Intel Xeon).", "r²SCAN relaxation in our DFT code (154 atoms): 301 s on 16 vCPUs (AMD EPYC).", "r²SCAN single point in our DFT code (154 atoms): 276 s on 16 vCPUs (AMD EPYC)."]}